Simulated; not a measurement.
{"formula": "SrPdP", "space_group": "P6_3/mmc", "property": "phonon-limited electrical resistivity", "method": {"name": "Harmonic phonons and their coupling to the electrons by linear response in r²SCAN, without spin–orbit coupling, and then the Boltzmann equation, whose result our own script scales to the converged plasma energy", "program": "dft", "known_error": "In our tests it gave 0.35 to 1.6 times the measured resistivities of 37 compounds, and typically 0.85 times."}, "notes": ["The mesh of phonons stands for a supercell 12 Å wide. The electrons' smearing of 0.4 eV, with which the phonons were calculated, can hide a weak charge-density wave. For the sums over the Fermi surface, the phonons and their coupling were interpolated onto a much denser mesh.", "The resistivity that is given without an axis is the inverse of the conductivity's mean over directions, the mean free path is a mean too, and the plasma energy a root mean square.", "In our tests on 20 superconductors, λ in r²SCAN was typically 1.5 times the value inferred from experiment."], "caution": "Some of these results are doubtful; see the notes after them.", "values": {"resistivity_300K_microohm_cm": 26, "resistivity_by_axis_300K_microohm_cm": {"a": 18, "c": 710}, "resistivity_rise_300K_percent_per_K": 0.36, "resistivity_77K_microohm_cm": 4.4, "resistivity_of_8nm_wire_along_best_of_three_axes_300K_microohm_cm": 27, "current_weighted_mean_free_path_300K_nm": 7.0, "drude_lifetime_300K_fs": 8.2, "electronic_thermal_conductivity_by_wiedemann_franz_300K_W_per_m_K": 28, "plasma_energy_eV": 4.8, "plasma_energy_by_axis_eV": {"a": 5.9, "c": 0.89}, "root_mean_square_fermi_speed_1e6_m_per_s": 0.66, "states_of_both_spins_at_fermi_level_per_eV_per_atom": 0.45, "electron_phonon_coupling_lambda": 0.47, "transport_electron_phonon_coupling": 0.55, "phonon_energy_below_which_half_of_the_transport_coupling_lies_meV": 13, "phonon_energy_below_which_half_of_the_resistivity_at_77K_lies_meV": 10}, "structure": {"cell": {"a": 4.135, "c": 8.932}, "sites": [["Sr", "2a", 0, 0, 0], ["Pd", "2c", "1/3", "2/3", 0.25], ["P", "2d", "1/3", "2/3", 0.75]], "relaxed_in": "r²SCAN", "starting_structure": "a calculated one from the Materials Cloud three-dimensional crystals database, as copied in the data set Massive Atomic Diversity"}, "ground_state": {"method": "r²SCAN", "program": "dft", "energy_above_hull_meV_per_atom": 0, "magnetic_order": "none"}, "notes_on_the_results": {"notes": ["In μΩ cm, the resistivity is 1207 times the transport coupling, λ_tr, over the square of the plasma energy in eV, times 0.96 for how fully 300 K excites the phonons, and times 0.94 for the rest: the current favours the states that scatter least, and the bands change within kT of the Fermi level. The rise with temperature and the value at 77 K are by Ziman's formula, which at 77 K lay 10 to 80% above the full Boltzmann equation in our tests.", "The wire is a square one along a, the best of three directions at right angles, whose walls scatter every electron diffusely. Wires in other directions may differ: in our two tests on cubic metals, they gave up to 7% more in NiAl, and about twice as much in ReO₃.", "The mean free path isn't scaled to the converged plasma energy, and its convergence with the mesh for the Fermi surface wasn't checked. With an eighth of the points on the mesh for the Fermi surface, the resistivity comes out within 1%, and the wire's differs by under 1%. The full mesh's density of states is within 3% of the converged one. The phonons' own mesh wasn't refined. At q = (0.5, 0, 0) and q = (0.5, 0, 0.5) in the reciprocal axes of the cell that is given, where a distortion would double the primitive cell, the phonons are merely interpolated, so an instability there could be missed."]}, "run_times": {"this_property": ["r²SCAN single point, 2 runs (6 atoms): 4 s (108 k-points) and 9 s (864 k-points) on 4 vCPUs.", "r²SCAN relaxation (6 atoms, 405 k-points, 2 steps): 8 s on 4 vCPUs (AMD EPYC).", "r²SCAN DFPT electron–phonon coupling with its ground state, Boltzmann resistivity and Eliashberg equations (6 atoms, 486 k-points, 18-point q-mesh, 9,216-point fine k- and q-mesh): 11 min on 60 vCPUs (Intel Xeon).", "Together these used 11 vCPU-hours."]}}